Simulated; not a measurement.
{"formula": "K2TiSi3O9", "space_group": "R3", "property": "infrared spectrum", "method": {"name": "r²SCAN, from the harmonic vibrations at Γ and the Born charges", "program": "dft", "known_error": "In our tests of r²SCAN on 200 measured infrared and Raman lines of 41 crystals, half of the frequencies were within 1.6% and nine in ten within 7%, soft ones worst, but no intensity was compared with a measurement."}, "notes": ["By symmetry, the optical modes are 29A + 29E, seen in both Raman and infrared spectra.", "Only a few kinds of bond are examined in naming a mode's motion, so it may also stretch others.", "The lines are at their harmonic, transverse frequencies. Stability away from Γ wasn't calculated. Intensities are areas, averaged over directions and for a mole of the formula as it's written. A relative one has the largest as 100. Brackets give the direction of the field that is absorbed. Only the main shares of the kinetic energy are given.", "The remaining notes are on the crystal's structure and ground state.", "In a wide-gap oxide of Ti, V, Nb, Ta, Mo or W, the gap in r²SCAN is typically 0 to 15% below the measured edge of absorption, by our tests."], "values": {"infrared_active_lines": 58, "strongest_line_cm-1": 909, "its_intensity_km_per_mol": 2708, "total_intensity_km_per_mol": 14134, "highest_polar_longitudinal_frequency_cm-1": 1119, "lines": [{"frequency_cm-1": 53, "symmetry": "A (∥ c)", "relative_intensity": 0, "raman_active": true, "kinetic_energy": "O 44%, K 36%, Si 18%"}, {"frequency_cm-1": 64, "symmetry": "E (⊥ c)", "relative_intensity": 0, "raman_active": true, "kinetic_energy": "K 80%"}, {"frequency_cm-1": 68, "symmetry": "A (∥ c)", "relative_intensity": 1, "raman_active": true, "kinetic_energy": "K 83%"}, {"frequency_cm-1": 92, "symmetry": "E (⊥ c)", "relative_intensity": 0, "raman_active": true, "kinetic_energy": "K 50%, O 39%"}, {"frequency_cm-1": 98, "symmetry": "A (∥ c)", "relative_intensity": 2, "raman_active": true, "kinetic_energy": "K 84%"}, {"frequency_cm-1": 110, "symmetry": "E (⊥ c)", "relative_intensity": 0, "raman_active": true, "kinetic_energy": "K 86%"}, {"frequency_cm-1": 117, "symmetry": "E (⊥ c)", "relative_intensity": 2, "raman_active": true, "kinetic_energy": "K 51%, O 35%"}, {"frequency_cm-1": 122, "symmetry": "A (∥ c)", "relative_intensity": 0, "raman_active": true, "kinetic_energy": "K 63%, O 28%"}, {"frequency_cm-1": 141, "symmetry": "A (∥ c)", "relative_intensity": 0, "raman_active": true, "kinetic_energy": "K 62%, O 27%"}, {"frequency_cm-1": 142, "symmetry": "E (⊥ c)", "relative_intensity": 0, "raman_active": true, "kinetic_energy": "K 60%, O 29%"}, {"frequency_cm-1": 154, "symmetry": "E (⊥ c)", "relative_intensity": 3, "raman_active": true, "kinetic_energy": "O 45%, K 42%"}, {"frequency_cm-1": 163, "symmetry": "A (∥ c)", "relative_intensity": 1, "raman_active": true, "kinetic_energy": "O 53%, K 28%"}, {"frequency_cm-1": 187, "symmetry": "E (⊥ c)", "relative_intensity": 0, "raman_active": true, "kinetic_energy": "O 69%, Si 22%"}, {"frequency_cm-1": 188, "symmetry": "A (∥ c)", "relative_intensity": 0, "raman_active": true, "kinetic_energy": "O 73%, Si 22%"}, {"frequency_cm-1": 199, "symmetry": "A (∥ c)", "relative_intensity": 0, "raman_active": true, "kinetic_energy": "O 53%, Ti 29%"}, {"frequency_cm-1": 219, "symmetry": "A (∥ c)", "relative_intensity": 0, "raman_active": true, "kinetic_energy": "O 59%, Ti 21%, Si 17%"}, {"frequency_cm-1": 232, "symmetry": "A (∥ c)", "relative_intensity": 0, "raman_active": true, "kinetic_energy": "O 68%, Si 25%"}, {"frequency_cm-1": 243, "symmetry": "E (⊥ c)", "relative_intensity": 0, "raman_active": true, "kinetic_energy": "O 79%"}, {"frequency_cm-1": 255, "symmetry": "E (⊥ c)", "relative_intensity": 2, "raman_active": true, "kinetic_energy": "O 76%, Si 17%"}, {"frequency_cm-1": 268, "symmetry": "E (⊥ c)", "relative_intensity": 27, "raman_active": true, "kinetic_energy": "O 56%, Ti 31%"}, {"frequency_cm-1": 280, "symmetry": "E (⊥ c)", "relative_intensity": 13, "raman_active": true, "kinetic_energy": "O 59%, Ti 31%"}, {"frequency_cm-1": 289, "symmetry": "A (∥ c)", "relative_intensity": 17, "raman_active": true, "kinetic_energy": "O 72%, Ti 19%"}, {"frequency_cm-1": 302, "symmetry": "E (⊥ c)", "relative_intensity": 7, "raman_active": true, "kinetic_energy": "O 73%"}, {"frequency_cm-1": 313, "symmetry": "A (∥ c)", "relative_intensity": 5, "raman_active": true, "kinetic_energy": "O 87%"}, {"frequency_cm-1": 321, "symmetry": "E (⊥ c)", "relative_intensity": 16, "raman_active": true, "kinetic_energy": "O 77%"}, {"frequency_cm-1": 340, "symmetry": "A (∥ c)", "relative_intensity": 0, "raman_active": true, "kinetic_energy": "O 74%, Si 21%"}, {"frequency_cm-1": 347, "symmetry": "E (⊥ c)", "relative_intensity": 4, "raman_active": true, "kinetic_energy": "O 79%"}, {"frequency_cm-1": 362, "symmetry": "A (∥ c)", "relative_intensity": 0, "raman_active": true, "kinetic_energy": "O 58%, Ti 30%"}, {"frequency_cm-1": 368, "symmetry": "E (⊥ c)", "relative_intensity": 19, "raman_active": true, "kinetic_energy": "O 88%"}, {"frequency_cm-1": 380, "symmetry": "A (∥ c)", "relative_intensity": 0, "raman_active": true, "kinetic_energy": "O 69%, Si 16%, Ti 15%"}, {"frequency_cm-1": 384, "symmetry": "A (∥ c)", "relative_intensity": 0, "raman_active": true, "kinetic_energy": "O 89%"}, {"frequency_cm-1": 431, "symmetry": "E (⊥ c)", "relative_intensity": 1, "raman_active": true, "kinetic_energy": "O 51%, Si 33%, Ti 16%"}, {"frequency_cm-1": 453, "symmetry": "E (⊥ c)", "relative_intensity": 23, "raman_active": true, "kinetic_energy": "O 78%, Si 16%"}, {"frequency_cm-1": 481, "symmetry": "E (⊥ c)", "relative_intensity": 15, "raman_active": true, "kinetic_energy": "O 80%, Si 19%"}, {"frequency_cm-1": 488, "symmetry": "A (∥ c)", "relative_intensity": 14, "raman_active": true, "kinetic_energy": "O 74%, Si 20%"}, {"frequency_cm-1": 504, "symmetry": "E (⊥ c)", "relative_intensity": 6, "raman_active": true, "kinetic_energy": "O 69%, Si 27%"}, {"frequency_cm-1": 521, "symmetry": "A (∥ c)", "relative_intensity": 11, "raman_active": true, "kinetic_energy": "O 79%, Si 17%"}, {"frequency_cm-1": 523, "symmetry": "E (⊥ c)", "relative_intensity": 1, "raman_active": true, "kinetic_energy": "O 71%, Si 19%"}, {"frequency_cm-1": 525, "symmetry": "A (∥ c)", "relative_intensity": 4, "raman_active": true, "kinetic_energy": "O 73%, Si 23%"}, {"frequency_cm-1": 542, "symmetry": "E (⊥ c)", "relative_intensity": 6, "raman_active": true, "kinetic_energy": "O 64%, Si 25%"}, {"frequency_cm-1": 542, "symmetry": "A (∥ c)", "relative_intensity": 16, "raman_active": true, "kinetic_energy": "O 69%, Si 27%"}, {"frequency_cm-1": 583, "symmetry": "A (∥ c)", "relative_intensity": 0, "raman_active": true, "kinetic_energy": "O 66%, Si 24%"}, {"frequency_cm-1": 691, "symmetry": "A (∥ c)", "relative_intensity": 4, "raman_active": true, "kinetic_energy": "O 62%, Si 38%"}, {"frequency_cm-1": 734, "symmetry": "E (⊥ c)", "relative_intensity": 0, "raman_active": true, "kinetic_energy": "O 62%, Si 34%"}, {"frequency_cm-1": 764, "symmetry": "E (⊥ c)", "relative_intensity": 10, "raman_active": true, "kinetic_energy": "O 51%, Si 49%", "motion": "stretches Si–O"}, {"frequency_cm-1": 797, "symmetry": "A (∥ c)", "relative_intensity": 0, "raman_active": true, "kinetic_energy": "Si 69%, O 31%", "motion": "stretches Si–O"}, {"frequency_cm-1": 898, "symmetry": "A (∥ c)", "relative_intensity": 0, "raman_active": true, "kinetic_energy": "O 83%, Si 17%", "motion": "stretches Si–O"}, {"frequency_cm-1": 909, "symmetry": "E (⊥ c)", "relative_intensity": 100, "raman_active": true, "kinetic_energy": "O 66%, Si 34%", "motion": "stretches Si–O"}, {"frequency_cm-1": 921, "symmetry": "E (⊥ c)", "relative_intensity": 6, "raman_active": true, "kinetic_energy": "O 65%, Si 35%", "motion": "stretches Si–O"}, {"frequency_cm-1": 936, "symmetry": "A (∥ c)", "relative_intensity": 63, "raman_active": true, "kinetic_energy": "O 74%, Si 26%", "motion": "stretches Si–O"}, {"frequency_cm-1": 957, "symmetry": "E (⊥ c)", "relative_intensity": 43, "raman_active": true, "kinetic_energy": "O 59%, Si 41%", "motion": "stretches Si–O"}, {"frequency_cm-1": 965, "symmetry": "E (⊥ c)", "relative_intensity": 51, "raman_active": true, "kinetic_energy": "O 58%, Si 42%", "motion": "stretches Si–O"}, {"frequency_cm-1": 967, "symmetry": "A (∥ c)", "relative_intensity": 5, "raman_active": true, "kinetic_energy": "O 57%, Si 42%", "motion": "stretches Si–O"}, {"frequency_cm-1": 999, "symmetry": "E (⊥ c)", "relative_intensity": 12, "raman_active": true, "kinetic_energy": "O 81%, Si 19%", "motion": "stretches Si–O"}, {"frequency_cm-1": 1001, "symmetry": "A (∥ c)", "relative_intensity": 0, "raman_active": true, "kinetic_energy": "O 83%, Si 16%", "motion": "stretches Si–O"}, {"frequency_cm-1": 1014, "symmetry": "E (⊥ c)", "relative_intensity": 2, "raman_active": true, "kinetic_energy": "O 75%, Si 24%", "motion": "stretches Si–O"}, {"frequency_cm-1": 1034, "symmetry": "A (∥ c)", "relative_intensity": 5, "raman_active": true, "kinetic_energy": "O 74%, Si 26%", "motion": "stretches Si–O"}, {"frequency_cm-1": 1119, "symmetry": "A (∥ c)", "relative_intensity": 0, "raman_active": true, "kinetic_energy": "O 61%, Si 39%", "motion": "stretches Si–O"}]}, "structure": {"cell": {"a": 10.049, "c": 14.774}, "sites": [["K", "3a", 0, 0, 0], ["K", "9b", 0.0054, 0.7733, 0.5002], ["Ti", "3a", 0, 0, 0.2759], ["Ti", "3a", 0, 0, 0.758], ["Si", "9b", 0.0696, 0.3445, 0.3305], ["Si", "9b", 0.1189, 0.35, 0.8298], ["O", "9b", 0.0325, 0.3564, 0.2235], ["O", "9b", 0.045, 0.1763, 0.3516], ["O", "9b", 0.0783, 0.8943, 0.8352], ["O", "9b", 0.0885, 0.3867, 0.7255], ["O", "9b", 0.179, 0.1272, 0.1967], ["O", "9b", 0.1848, 0.092, 0.6827]], "relaxed_in": "r²SCAN", "starting_structure": "a measured one from the Crystallography Open Database"}, "ground_state": {"method": "r²SCAN", "program": "dft", "energy_above_hull_meV_per_atom": 5, "magnetic_order": "none"}, "notes_on_the_results": {"notes": ["The Born charges, as means over directions and each element's atoms, are 1.21 for K, 5.27 for Ti, 3.37 for Si and −1.98 for O. A line's dipole needn't follow from the mean Born charges, since their principal values run from 2.66 to 4.62 for Si and from −3.88 to −1.03 for O.", "The remaining notes are on the crystal's structure and ground state.", "The crystal lies 5 meV per atom above another structure of this formula, a measured one (COD 9007381) in space group P6_3/m."]}, "run_times": {"this_property": ["r²SCAN DFPT Γ-point phonons, permittivity and Born charges with their ground state (30 atoms, 3×3×3 k-mesh, further k-points of its own for the field's response): 70 s on 16 vCPUs (Intel Xeon)."]}}